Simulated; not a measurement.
{"formula": "Na5ReO6", "space_group": "C2/m", "property": "phonon spectrum", "method": {"name": "harmonic phonons by finite displacements in r²SCAN", "program": "The DFT code for the forces and phonopy 4.13 for the interpolation, with our own scripts for the force constants and sums", "known_error": "In our tests of r²SCAN on insulators without moments, the highest optical frequency at Γ, without any longitudinal shift, was typically 1.3% from the measured one (91 crystals) and the entropy at 298 K 1.2% (62), with nine in ten within about 6 and 4%, but one soft polar mode was 30% too low."}, "notes": ["The force constants are from frozen waves at 6 distinct wavevectors, on a superlattice that is at least 11 Å across.", "The LO–TO splitting is from Born charges and ε∞ found by perturbation theory with r²SCAN.", "The sums over the modes are given whether or not the crystal survives to each temperature, and leave out anharmonicity and thermal expansion.", "An instability between the calculated wavevectors could be missed, as could a weak one to a uniform strain.", "The Debye temperature is that of a Debye spectrum with the same mean frequency, and can lie far from the usual one, which rests on the sound waves.", "The dispersion's lines are in the reciprocal axes of the conventional cell, and run from Γ up to the wave that doubles the primitive cell. A point with * is interpolated, which is least sure for the lowest branches, and can make a real mode imaginary. At ζ = 0 the longitudinal modes have their shift for that direction.", "Wavevectors q are in the reciprocal axes of the conventional cell. After ≡ comes the shortest equivalent one.", "The values leave out spin–orbit coupling.", "The remaining notes are on the crystal's structure and ground state.", "The gap in r²SCAN is typically 20 to 30% too narrow, by our tests."], "structure": {"cell": {"a": 5.639, "b": 9.668, "c": 5.564, "beta": 110.62}, "sites": [["Na", "2a", 0, 0, 0], ["Na", "4g", 0, 0.3271, 0], ["Na", "4h", 0, 0.1662, 0.5], ["Re", "2d", 0, 0.5, 0.5], ["O", "4i", 0.2968, 0, 0.7045], ["O", "8j", 0.2088, 0.3613, 0.7136]], "relaxed_in": "r²SCAN", "starting_structure": "a calculated one from the Materials Project"}, "values": {"has_imaginary_modes": false, "highest_frequency_cm-1": 783, "optical_frequencies_at_gamma_cm-1": [64, 152, 170, 174, 198, 199, 211, 224, 229, 244, 254, 259, 263, 263, 285, 290, 291, 308, 327, 345, 348, 391, 391, 400, 476, 486, 496, 558, 558, 564, 584, 605, 772], "frequencies_at_zone_boundary_cm-1": {"q = (1/2, 1/2, 1/2)": [56, 93, 102, 124, 127, 158, 160, 175, 184, 202, 211, 217, 227, 237, 250, 268, 274, 283, 290, 294, 308, 330, 343, 365, 401, 432, 452, 471, 480, 496, 556, 573, 599, 631, 666, 775], "q = (1, 0, 0) ≡ (0, 1, 0)": [56, 74, 89, 117, 140, 159, 161, 163, 210, 214, 220, 220, 224, 235, 254, 262, 284, 287, 290, 297, 305, 326, 351, 354, 391, 408, 457, 471, 490, 498, 556, 567, 605, 607, 684, 773], "q = (0, 0, 1/2)": [65, 66, 78, 114, 135, 165, 186, 188, 188, 213, 223, 231, 237, 248, 261, 271, 275, 278, 297, 301, 320, 331, 333, 348, 382, 394, 455, 481, 482, 514, 557, 559, 577, 582, 716, 774], "q = (1/2, 1/2, 0)": [68, 79, 91, 124, 144, 164, 165, 184, 198, 200, 218, 224, 230, 249, 258, 267, 272, 284, 292, 307, 318, 330, 334, 347, 396, 411, 453, 477, 484, 491, 558, 587, 589, 606, 683, 773], "q = (1, 0, 1/2) ≡ (0, 1, 1/2)": [73, 99, 117, 119, 142, 155, 158, 182, 188, 202, 212, 217, 235, 243, 245, 256, 261, 277, 291, 320, 328, 334, 334, 345, 410, 440, 450, 473, 477, 490, 571, 593, 605, 627, 634, 773]}, "dispersion_cm-1": {"(ζ, 0, 0)": {"ζ = 0": [0, 0, 0, 83, 153, 170, 174, 198, 199, 212, 224, 232, 244, 254, 259, 263, 263, 290, 291, 299, 308, 327, 345, 347, 391, 399, 464, 476, 486, 496, 558, 558, 584, 602, 710, 772], "ζ = 1/2*": [65, 84, 89, 123, 143, 158, 172, 186, 189, 204, 215, 226, 237, 245, 259, 264, 270, 284, 295, 304, 317, 333, 344, 344, 401, 404, 444, 480, 486, 492, 551, 585, 592, 616, 679, 774], "ζ = 1": [56, 74, 89, 117, 140, 159, 161, 163, 210, 214, 220, 220, 224, 235, 254, 262, 284, 287, 290, 297, 305, 326, 351, 354, 391, 408, 457, 471, 490, 498, 556, 567, 605, 607, 684, 773]}, "(0, ζ, 0)": {"ζ = 0": [0, 0, 0, 64, 152, 174, 178, 198, 199, 211, 229, 229, 244, 254, 259, 263, 276, 285, 290, 291, 308, 327, 345, 349, 391, 400, 467, 476, 486, 496, 558, 564, 584, 605, 701, 772], "ζ = 1/2*": [41, 51, 66, 83, 148, 167, 183, 185, 188, 209, 228, 230, 238, 239, 251, 266, 278, 283, 292, 297, 306, 328, 350, 351, 395, 399, 460, 474, 493, 494, 548, 572, 592, 608, 695, 773], "ζ = 1": [56, 74, 89, 117, 140, 159, 161, 163, 210, 214, 220, 220, 224, 235, 254, 262, 284, 287, 290, 297, 305, 326, 351, 354, 391, 408, 457, 471, 490, 498, 556, 567, 605, 607, 684, 773]}, "(0, 0, ζ)": {"ζ = 0": [0, 0, 0, 71, 158, 170, 174, 198, 199, 215, 224, 229, 244, 254, 259, 263, 270, 290, 291, 308, 310, 327, 346, 347, 391, 391, 468, 476, 486, 496, 558, 558, 574, 584, 717, 772], "ζ = 1/4*": [42, 48, 72, 83, 153, 159, 182, 192, 193, 211, 219, 234, 242, 253, 258, 269, 273, 286, 293, 306, 313, 333, 338, 345, 387, 392, 460, 479, 485, 507, 557, 558, 575, 584, 717, 773], "ζ = 1/2": [65, 66, 78, 114, 135, 165, 186, 188, 188, 213, 223, 231, 237, 248, 261, 271, 275, 278, 297, 301, 320, 331, 333, 348, 382, 394, 455, 481, 482, 514, 557, 559, 577, 582, 716, 774]}}, "density_of_states": {"bin_width_cm-1": 40, "percent_of_modes": [0, 4, 6, 5, 9, 12, 11, 10, 8, 2, 4, 4, 6, 2, 6, 3, 2, 1, 0, 3]}, "mean_frequency_cm-1": 328, "mean_frequency_by_element_cm-1": {"Na": 220, "Re": 195, "O": 441}, "debye_temperature_of_the_mean_frequency_K": 630, "widest_gap_cm-1": 36, "branch_groups": [{"branches": 24, "range_cm-1": [0, 366], "kinetic_energy_percent": {"Na": 61, "O": 29, "Re": 10}}, {"branches": 6, "range_cm-1": [382, 514], "kinetic_energy_percent": {"O": 90}}, {"branches": 5, "range_cm-1": [543, 730], "kinetic_energy_percent": {"O": 94}}, {"branches": 1, "range_cm-1": [766, 783], "kinetic_energy_percent": {"O": 100}}], "zero_point_energy_meV_per_atom": 61.1, "vibrational_free_energy_meV_per_atom": {"50 K": 61, "100 K": 59, "200 K": 50, "298 K": 33, "600 K": -58, "1000 K": -234}, "vibrational_entropy_J_per_K_mol_atoms": {"50 K": 1.3, "100 K": 4.9, "200 K": 13.3, "298 K": 20.5, "600 K": 35.9, "1000 K": 48.1}, "isochoric_heat_capacity_J_per_K_mol_atoms": {"50 K": 2.8, "100 K": 8.3, "200 K": 16.1, "298 K": 19.8, "600 K": 23.4, "1000 K": 24.4}, "isochoric_specific_heat_at_298_K_J_per_g_K": 0.599, "mean_on_site_force_constant_N_per_m": {"Na": 74, "Re": 733, "O": 209}, "rms_displacement_along_one_axis_at_298_K_Å": {"Na": 0.118, "Re": 0.066, "O": 0.084}, "rms_displacement_along_one_axis_at_0_K_Å": {"Na": 0.064, "Re": 0.028, "O": 0.055}, "rms_displacement_by_axis_at_298_K_Å": {"Na": {"a": 0.133, "b": 0.1, "c": 0.133}, "Re": {"a": 0.064, "b": 0.065, "c": 0.068}, "O": {"a": 0.084, "b": 0.083, "c": 0.087}}}, "ground_state": {"method": "r²SCAN", "program": "dft", "energy_above_hull_meV_per_atom": 0, "magnetic_order": "none"}, "notes_on_the_results": {"notes": ["The optical frequencies at Γ are without the shift of the longitudinal modes, which takes none above the highest.", "The zone's boundary is listed only where a wave doubles the cell. The softest mode there has 83% of its kinetic energy on Na and 10% on Re. Na moves furthest."]}, "run_times": {"this_property": ["r²SCAN single point, 27 runs (12 atoms, 128 k-points): 12 to 21 s each on 4 vCPUs (AMD EPYC), summing to 6.9 min.", "r²SCAN single point, 72 runs (24 atoms, 64 k-points): 7 to 14 s each on 16 vCPUs (AMD EPYC), summing to 13 min.", "r²SCAN DFPT permittivity and Born charges with their ground state (12 atoms, 5×5×5 k-mesh, further k-points of its own for the field's response): 13 s on 16 vCPUs (AMD EPYC).", "phonopy, phonon spectrum and thermal properties from given force constants (12 atoms): 4 s on 4 vCPUs (AMD EPYC).", "phonopy, phonon density of states from given force constants (12 atoms): 3 s on 4 vCPUs (AMD EPYC).", "phonopy, phonon dispersion from given force constants (12 atoms): 2 s on 4 vCPUs (AMD EPYC).", "Together these used 4.1 vCPU-hours."]}}